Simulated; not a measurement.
{"formula": "CrMnRh2", "space_group": "P4/mmm", "property": "relaxed structure and formation energy", "method": {"name": "r²SCAN", "program": "dft", "known_error": "On magnetic metals in our tests, it missed measured formation enthalpies by 0.08 eV per atom and volumes by 2% on average. Its competing phases and elements may have used one too. Put on one zero, their energies agreed within 0.13 meV per atom in nine of ten, but about one magnetic run in fifty ended in another state."}, "notes": ["A learned potential took the relaxation's first steps, and DFT finished it. No distortion of lower symmetry was looked for, except any that an order of spins or orbitals brings, so the crystal may be unstable against one.", "The hull is built from a list of measured and predicted phases of these elements, in the same method. Most of those were relaxed by a learned potential and then loosely by DFT, which in a few left the potential's cell as it was.", "In our tests the cohesive energies of 22 transition metals missed by 0.4 eV per atom on average, and a compound carries its elements' errors in proportion.", "The states at the Fermi level are averaged over about 0.1 eV.", "The formation energy is relative to antiferromagnetic bcc Cr, antiferromagnetic δ-Mn (lower in r²SCAN than its usual form) and fcc Rh.", "Our list of phases has no other structure of this formula, so none was compared.", "r²SCAN puts the magnetic metals Cr, Fe and Co too low in energy beside many of their compounds, so one that has been made can seem unstable, most of all where that element is among its competing phases. In our tests, the formation energies of CoSb, Co₂P, Zr₂Co, HfCo₂, FeGe, FeSi and Cr₃Si lay about 0.1 to 0.2 eV per atom above measured ones, but those of Pt's alloys with Cr or Fe (CrPt₃, FePt, FePt₃ and Fe₃Pt) lay about as far below.", "r²SCAN can give a metal moments that are too large, or that the real one lacks, and can choose the wrong order."], "values": {"formation_energy_eV_per_atom": -0.291, "energy_above_hull_meV_per_atom": 0, "cohesive_energy_eV_per_atom": 4.69, "band_gap_eV": 0.0, "states_at_fermi_level_per_eV_per_atom": 1.08, "unenhanced_sommerfeld_coefficient_mJ_per_K2_per_mol_of_atoms": 2.54, "density_g_per_cm3": 9.53, "volume_Å3_per_atom": 13.62, "magnetic_order": "ferrimagnetic", "kind_of_order_is_decided_in_this_method": true, "net_moment_μB_per_formula_unit": 0.72, "dimensions_of_bonding": 3, "is_polar": false, "nearest_neighbours_Å": {"Cr–Rh": 2.66, "Mn–Rh": 2.66}, "neighbours": {"Cr": "8 Rh at 2.66 Å and 4 Mn at 2.74 Å [cuboctahedron]", "Mn": "8 Rh at 2.66 Å and 4 Cr at 2.74 Å [cuboctahedron]", "Rh": "4 Cr at 2.66 Å, 4 Mn at 2.66 Å and 4 Rh at 2.74 Å [cuboctahedron]"}, "shortest_distances_of_other_pairs_Å": {"Cr–Cr": 3.64, "Mn–Mn": 3.64}, "lowest_mixture_of_other_formulas": [{"formula": "CrRh", "space_group": "P4/mmm", "share_of_atoms": 0.5, "formation_energy_eV_per_atom": -0.15, "structure_is_by_analogy": true}, {"formula": "MnRh", "space_group": "Pm-3m", "share_of_atoms": 0.5, "formation_energy_eV_per_atom": -0.42, "structure_is_from": "the Materials Project"}], "energy_above_that_mixture_meV_per_atom": -6}, "structure": {"cell": {"a": 3.871, "c": 3.636}, "sites": [["Cr", "1a", 0, 0, 0], ["Mn", "1c", 0.5, 0.5, 0], ["Rh", "2e", 0, 0.5, 0.5]], "relaxed_in": "r²SCAN", "before_relaxation": {"source": "a calculated one from the Alexandria database", "space_group": "P4/mmm", "cell": {"a": 3.823, "c": 3.664}, "sites": [["Cr", "1a", 0, 0, 0], ["Mn", "1c", 0.5, 0.5, 0], ["Rh", "2e", 0, 0.5, 0.5]]}}, "notes_on_the_results": {"notes": ["The relaxed crystal is itself among the listed phases, one from Alexandria."]}, "run_times": {"relaxation_and_ground_state": ["The learned potential PET-OMat, first guess at the structure, which DFT may not use (4 atoms): 13 s on 4 vCPUs (AMD EPYC).", "r²SCAN single point, 29 runs (spin-polarised): from 7 s (4 atoms, 180 k-points) to 33 s (8 atoms, 512 k-points, light settings) on 4 vCPUs (AMD EPYC), summing to 7.3 min.", "r²SCAN single point, 2 runs (16 atoms, spin-polarised): 14 s (256 k-points, light settings) and 35 s (972 k-points) on 16 vCPUs (AMD EPYC).", "r²SCAN relaxation, 6 runs (4 atoms, spin-polarised): from 13 s (648 k-points, 4 steps) to 26 s (686 k-points, 10 steps) on 4 vCPUs (AMD EPYC), summing to 1.8 min.", "r²SCAN relaxation, 5 runs (spin-polarised): from 15 s to 20 s (both of those: 4 atoms, 3,630 k-points, 5 steps) on 16 vCPUs (AMD EPYC), summing to 88 s.", "r²SCAN single point (4 atoms, 784 k-points, spin-polarised, light settings): 17 s on 4 vCPUs (AMD EPYC).", "r²SCAN single point with band energies (4 atoms, 3,744 k-points, bands at 354 k-points, spin-polarised): 11 s on 16 vCPUs (AMD EPYC).", "Together these used 78 vCPU-minutes."]}}